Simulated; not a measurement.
{"material": "amorphous In₀.₆Si₀.₄O₁.₇ on 4H-SiC", "family": "amorphous insulators on GaN and silicon carbide", "design": {"channel": "4H-SiC", "host": "In", "guest": "Si", "share": 0.4, "nitrogen": 0}, "what": "one periodic stack of amorphous In₀.₆Si₀.₄O₁.₇ and 4H-SiC(0001), with two interfaces", "formula": "In24C120H24O80Si136", "method": "Quenched from the melt with the learned potential PET-MAD, and partly relaxed in r²SCAN with the channel's inner planes held. The barriers use this stack's line-up, HSE06 edges for the channel, and dielectric-dependent PBE0 edges for the vibrating glass. The channel is two mirrored halves, whose backs are capped with hydrogen and face each other across a gap.", "check_against_measurements": {"summary": "Barriers for holes were compared with 18 photoemission values from three groups, mostly of simple oxides on GaN. A change of insulator within one group's values was 0.63 eV off, against 1.03 eV for predicting no change, but among the metal oxides alone it was hardly better than predicting no change. Barriers for electrons failed the same check (1.6 eV off, no better than no change), and oxynitrides, the interface's own dipole and the other properties are unchecked.", "properties": {"barrier for holes": {"bar": "missed, with an error in a change of 0.63 eV, where 0.5 was allowed and predicting no change gives 1.03", "least_change_taken_as_resolved": "0.65 eV"}}, "failed": {"barrier for electrons": "an error in a change of 1.63 eV, against a bar of 0.50 and 1.60 for predicting no change"}}, "known_limit": "Against 12 measured cases on GaN and SiC, ten of this method's conduction edges were within about 0.8 eV, as often high as low. MgO's was about 3 eV too low, and that of an oxide of Al and Ti 1.5 eV too high. So a change in the barrier for electrons between insulators was no better than predicting none.", "caveats": ["By our own rule, a cell is partly crystallised if its cations' strongest Bragg peak is over half a perfect crystal's. Glassy ones have 0.15 to 0.4 of it, and some lie between.", "The hybrid's gaps of these glasses can miss those of real films by about 2 eV either way. Silica's is 9.9 eV against a measured 8.9 (Afanas'ev and Stesmans, 2000), and MgO's barriers on GaN are 2.3 eV for holes and 0.1 for electrons, against a measured 1.2 and 2.8 (Supardan and colleagues, 2019)."], "quench_ps": 13.8, "partly_crystallised": false, "strongest_bragg_peak_of_the_cations": 0.174, "barriers_ev": {"electrons": -1.203, "holes": 2.646}, "r2scan_gap_at_one_k_point_ev": 1.255, "largest_force_left_ev_angstrom": 0.088, "structure_from_learned_potential": {"lattice_angstrom": [[9.228, 5.328, 0.0], [-9.228, 5.328, 0.0], [0.0, 0.0, 45.091]], "sites_fractional": [["Si", 0.0016, 0.5042, 0.6073], ["Si", 0.17, 0.8365, 0.6076], ["Si", 0.0027, 0.005, 0.6079], ["Si", 0.1635, 0.3305, 0.6094], ["Si", 0.3323, 0.6702, 0.6082], ["Si", 0.3348, 0.1731, 0.6084], ["Si", 0.505, 0.507, 0.6095], ["Si", 0.6695, 0.8402, 0.6088], ["Si", 0.5012, 0.0087, 0.6076], ["Si", 0.6664, 0.3378, 0.608], ["Si", 0.8356, 0.6705, 0.6081], ["Si", 0.8318, 0.1732, 0.6067], ["C", 0.168, 0.6701, 0.593], ["C", 0.3337, 0.0048, 0.5938], ["C", 0.1674, 0.1696, 0.5935], ["C", 0.3327, 0.5014, 0.5961], ["C", 0.5005, 0.8383, 0.5948], ["C", 0.5014, 0.3389, 0.594], ["C", 0.6694, 0.6725, 0.5942], ["C", 0.8357, 0.006, 0.5941], ["C", 0.6662, 0.1718, 0.593], ["C", 0.8338, 0.5032, 0.5937], ["C", 0.0024, 0.8374, 0.5946], ["C", 0.0018, 0.3367, 0.5939], ["Si", 0.167, 0.6672, 0.5518], ["Si", 0.3333, 0.0008, 0.5521], ["Si", 0.1668, 0.1673, 0.5521], ["Si", 0.333, 0.4997, 0.553], ["Si", 0.5, 0.8341, 0.5525], ["Si", 0.5003, 0.3345, 0.5524], ["Si", 0.6669, 0.6673, 0.5524], ["Si", 0.8338, 0.0009, 0.5522], ["Si", 0.6663, 0.1675, 0.5517], ["Si", 0.833, 0.5004, 0.5521], ["Si", 0.0004, 0.834, 0.5523], ["Si", 0.0007, 0.3338, 0.5521], ["C", 0.1667, 0.5, 0.5381], ["C", 0.3333, 0.8333, 0.5381], ["C", 0.1667, 1.0, 0.5381], ["C", 0.3333, 0.3333, 0.5381], ["C", 0.5, 0.6667, 0.5381], ["C", 0.5, 0.1667, 0.5381], ["C", 0.6667, 0.5, 0.5381], ["C", 0.8333, 0.8333, 0.5381], ["C", 0.6667, 1.0, 0.5381], ["C", 0.8333, 0.3333, 0.5381], ["C", 0.0, 0.6667, 0.5381], ["C", 0.0, 0.1667, 0.5381], ["Si", 0.1667, 0.5, 0.4961], ["Si", 0.3333, 0.8333, 0.4961], ["Si", 0.1667, 1.0, 0.4961], ["Si", 0.3333, 0.3333, 0.4961], ["Si", 0.5, 0.6667, 0.4961], ["Si", 0.5, 0.1667, 0.4961], ["Si", 0.6667, 0.5, 0.4961], ["Si", 0.8333, 0.8333, 0.4961], ["Si", 0.6667, 1.0, 0.4961], ["Si", 0.8333, 0.3333, 0.4961], ["Si", 0.0, 0.6667, 0.4961], ["Si", 0.0, 0.1667, 0.4961], ["C", 0.1667, 0.6667, 0.4821], ["C", 0.3333, 0.0, 0.4821], ["C", 0.1667, 0.1667, 0.4821], ["C", 0.3333, 0.5, 0.4821], ["C", 0.5, 0.8333, 0.4821], ["C", 0.5, 0.3333, 0.4821], ["C", 0.6667, 0.6667, 0.4821], ["C", 0.8333, 0.0, 0.4821], ["C", 0.6667, 0.1667, 0.4821], ["C", 0.8333, 0.5, 0.4821], ["C", 0.0, 0.8333, 0.4821], ["C", 0.0, 0.3333, 0.4821], ["Si", 0.1667, 0.6667, 0.4402], ["Si", 0.3333, 0.0, 0.4402], ["Si", 0.1667, 0.1667, 0.4402], ["Si", 0.3333, 0.5, 0.4402], ["Si", 0.5, 0.8333, 0.4402], ["Si", 0.5, 0.3333, 0.4402], ["Si", 0.6667, 0.6667, 0.4402], ["Si", 0.8333, 0.0, 0.4402], ["Si", 0.6667, 0.1667, 0.4402], ["Si", 0.8333, 0.5, 0.4402], ["Si", 0.0, 0.8333, 0.4402], ["Si", 0.0, 0.3333, 0.4402], ["C", 1.0, 0.5, 0.4264], ["C", 0.1667, 0.8333, 0.4264], ["C", 0.0, 0.0, 0.4264], ["C", 0.1667, 0.3333, 0.4264], ["C", 0.3333, 0.6667, 0.4264], ["C", 0.3333, 0.1667, 0.4264], ["C", 0.5, 0.5, 0.4264], ["C", 0.6667, 0.8333, 0.4264], ["C", 0.5, 1.0, 0.4264], ["C", 0.6667, 0.3333, 0.4264], ["C", 0.8333, 0.6667, 0.4264], ["C", 0.8333, 0.1667, 0.4264], ["Si", 1.0, 0.5, 0.3844], ["Si", 0.1667, 0.8333, 0.3844], ["Si", 0.0, 0.0, 0.3844], ["Si", 0.1667, 0.3333, 0.3844], ["Si", 0.3333, 0.6667, 0.3844], ["Si", 0.3333, 0.1667, 0.3844], ["Si", 0.5, 0.5, 0.3844], ["Si", 0.6667, 0.8333, 0.3844], ["Si", 0.5, 1.0, 0.3844], ["Si", 0.6667, 0.3333, 0.3844], ["Si", 0.8333, 0.6667, 0.3844], ["Si", 0.8333, 0.1667, 0.3844], ["C", 0.1667, 0.6667, 0.3704], ["C", 0.3333, 0.0, 0.3704], ["C", 0.1667, 0.1667, 0.3704], ["C", 0.3333, 0.5, 0.3704], ["C", 0.5, 0.8333, 0.3704], ["C", 0.5, 0.3333, 0.3704], ["C", 0.6667, 0.6667, 0.3704], ["C", 0.8333, 0.0, 0.3704], ["C", 0.6667, 0.1667, 0.3704], ["C", 0.8333, 0.5, 0.3704], ["C", 0.0, 0.8333, 0.3704], ["C", 0.0, 0.3333, 0.3704], ["H", 0.1667, 0.6667, 0.3467], ["H", 0.3333, 0.0, 0.3467], ["H", 0.1667, 0.1667, 0.3467], ["H", 0.3333, 0.5, 0.3467], ["H", 0.5, 0.8333, 0.3467], ["H", 0.5, 0.3333, 0.3467], ["H", 0.6667, 0.6667, 0.3467], ["H", 0.8333, 0.0, 0.3467], ["H", 0.6667, 0.1667, 0.3467], ["H", 0.8333, 0.5, 0.3467], ["H", 0.0, 0.8333, 0.3467], ["H", 0.0, 0.3333, 0.3467], ["Si", 0.0028, 0.5053, 0.0012], ["Si", 0.1689, 0.8334, 0.0022], ["Si", 0.0015, 0.0019, 0.0009], ["Si", 0.1666, 0.3342, 0.9982], ["Si", 0.3307, 0.6705, 0.0022], ["Si", 0.3326, 0.1686, 0.999], ["Si", 0.4966, 0.501, 0.0021], ["Si", 0.6645, 0.8347, 0.0001], ["Si", 0.5023, 0.0064, 0.9982], ["Si", 0.6662, 0.3384, 0.0001], ["Si", 0.8326, 0.6703, 0.9995], ["Si", 0.8342, 0.1696, 0.0003], ["C", 0.1656, 0.6676, 0.0163], ["C", 0.3353, 0.0029, 0.0136], ["C", 0.1668, 0.1698, 0.0138], ["C", 0.3299, 0.5013, 0.0141], ["C", 0.4998, 0.838, 0.0137], ["C", 0.4993, 0.3347, 0.0143], ["C", 0.6664, 0.6687, 0.0142], ["C", 0.8329, 0.0015, 0.0138], ["C", 0.6676, 0.1709, 0.0134], ["C", 0.8345, 0.504, 0.0137], ["C", 0.0003, 0.8344, 0.014], ["C", 0.0016, 0.3364, 0.0135], ["Si", 0.1663, 0.6665, 0.057], ["Si", 0.3343, 0.0009, 0.0555], ["Si", 0.1669, 0.1677, 0.0555], ["Si", 0.332, 0.4995, 0.0559], ["Si", 0.5002, 0.8347, 0.0557], ["Si", 0.4998, 0.3331, 0.0558], ["Si", 0.667, 0.6672, 0.0559], ["Si", 0.8332, 0.0003, 0.0557], ["Si", 0.6665, 0.1672, 0.0555], ["Si", 0.8335, 0.5007, 0.0557], ["Si", 0.9998, 0.8333, 0.0559], ["Si", 0.0006, 0.3338, 0.0556], ["C", 0.1667, 0.5, 0.0697], ["C", 0.3333, 0.8333, 0.0697], ["C", 0.1667, 1.0, 0.0697], ["C", 0.3333, 0.3333, 0.0697], ["C", 0.5, 0.6667, 0.0697], ["C", 0.5, 0.1667, 0.0697], ["C", 0.6667, 0.5, 0.0697], ["C", 0.8333, 0.8333, 0.0697], ["C", 0.6667, 1.0, 0.0697], ["C", 0.8333, 0.3333, 0.0697], ["C", 0.0, 0.6667, 0.0697], ["C", 0.0, 0.1667, 0.0697], ["Si", 0.1667, 0.5, 0.1117], ["Si", 0.3333, 0.8333, 0.1117], ["Si", 0.1667, 1.0, 0.1117], ["Si", 0.3333, 0.3333, 0.1117], ["Si", 0.5, 0.6667, 0.1117], ["Si", 0.5, 0.1667, 0.1117], ["Si", 0.6667, 0.5, 0.1117], ["Si", 0.8333, 0.8333, 0.1117], ["Si", 0.6667, 1.0, 0.1117], ["Si", 0.8333, 0.3333, 0.1117], ["Si", 0.0, 0.6667, 0.1117], ["Si", 0.0, 0.1667, 0.1117], ["C", 0.1667, 0.6667, 0.1257], ["C", 0.3333, 0.0, 0.1257], ["C", 0.1667, 0.1667, 0.1257], ["C", 0.3333, 0.5, 0.1257], ["C", 0.5, 0.8333, 0.1257], ["C", 0.5, 0.3333, 0.1257], ["C", 0.6667, 0.6667, 0.1257], ["C", 0.8333, 0.0, 0.1257], ["C", 0.6667, 0.1667, 0.1257], ["C", 0.8333, 0.5, 0.1257], ["C", 0.0, 0.8333, 0.1257], ["C", 0.0, 0.3333, 0.1257], ["Si", 0.1667, 0.6667, 0.1675], ["Si", 0.3333, 0.0, 0.1675], ["Si", 0.1667, 0.1667, 0.1675], ["Si", 0.3333, 0.5, 0.1675], ["Si", 0.5, 0.8333, 0.1675], ["Si", 0.5, 0.3333, 0.1675], ["Si", 0.6667, 0.6667, 0.1675], ["Si", 0.8333, 0.0, 0.1675], ["Si", 0.6667, 0.1667, 0.1675], ["Si", 0.8333, 0.5, 0.1675], ["Si", 0.0, 0.8333, 0.1675], ["Si", 0.0, 0.3333, 0.1675], ["C", 1.0, 0.5, 0.1814], ["C", 0.1667, 0.8333, 0.1814], ["C", 0.0, 0.0, 0.1814], ["C", 0.1667, 0.3333, 0.1814], ["C", 0.3333, 0.6667, 0.1814], ["C", 0.3333, 0.1667, 0.1814], ["C", 0.5, 0.5, 0.1814], ["C", 0.6667, 0.8333, 0.1814], ["C", 0.5, 1.0, 0.1814], ["C", 0.6667, 0.3333, 0.1814], ["C", 0.8333, 0.6667, 0.1814], ["C", 0.8333, 0.1667, 0.1814], ["Si", 1.0, 0.5, 0.2234], ["Si", 0.1667, 0.8333, 0.2234], ["Si", 0.0, 0.0, 0.2234], ["Si", 0.1667, 0.3333, 0.2234], ["Si", 0.3333, 0.6667, 0.2234], ["Si", 0.3333, 0.1667, 0.2234], ["Si", 0.5, 0.5, 0.2234], ["Si", 0.6667, 0.8333, 0.2234], ["Si", 0.5, 1.0, 0.2234], ["Si", 0.6667, 0.3333, 0.2234], ["Si", 0.8333, 0.6667, 0.2234], ["Si", 0.8333, 0.1667, 0.2234], ["C", 0.1667, 0.6667, 0.2373], ["C", 0.3333, 0.0, 0.2373], ["C", 0.1667, 0.1667, 0.2373], ["C", 0.3333, 0.5, 0.2373], ["C", 0.5, 0.8333, 0.2373], ["C", 0.5, 0.3333, 0.2373], ["C", 0.6667, 0.6667, 0.2373], ["C", 0.8333, 0.0, 0.2373], ["C", 0.6667, 0.1667, 0.2373], ["C", 0.8333, 0.5, 0.2373], ["C", 0.0, 0.8333, 0.2373], ["C", 0.0, 0.3333, 0.2373], ["H", 0.1667, 0.6667, 0.2611], ["H", 0.3333, 0.0, 0.2611], ["H", 0.1667, 0.1667, 0.2611], ["H", 0.3333, 0.5, 0.2611], ["H", 0.5, 0.8333, 0.2611], ["H", 0.5, 0.3333, 0.2611], ["H", 0.6667, 0.6667, 0.2611], ["H", 0.8333, 0.0, 0.2611], ["H", 0.6667, 0.1667, 0.2611], ["H", 0.8333, 0.5, 0.2611], ["H", 0.0, 0.8333, 0.2611], ["H", 0.0, 0.3333, 0.2611], ["O", 0.1663, 0.3323, 0.9612], ["In", 0.8308, 0.3414, 0.9368], ["O", 0.489, 0.5715, 0.8278], ["O", 0.5581, 0.2107, 0.7842], ["O", 0.3335, 0.1816, 0.644], ["O", 0.8014, 0.0605, 0.803], ["O", 0.2413, 0.9741, 0.7955], ["O", 0.6544, 0.8327, 0.9644], ["O", 0.9514, 0.2898, 0.9076], ["O", 0.2568, 0.8089, 0.8427], ["O", 0.7908, 0.4889, 0.9116], ["O", 0.8207, 0.0426, 0.8605], ["Si", 0.8234, 0.5827, 0.8805], ["In", 0.9872, 0.8383, 0.934], ["Si", 0.208, 0.8157, 0.809], ["O", 0.5136, 0.4756, 0.7724], ["O", 0.4208, 0.3744, 0.9107], ["O", 0.8142, 0.9274, 0.9174], ["In", 0.9678, 0.3802, 0.7339], ["In", 0.3445, 0.3739, 0.7988], ["O", 0.39, 0.395, 0.7083], ["In", 0.5781, 0.552, 0.731], ["O", 0.6652, 0.3417, 0.6445], ["Si", 0.1141, 0.0139, 0.8046], ["O", 0.5153, 0.0225, 0.9621], ["O", 0.8263, 0.6748, 0.9628], ["In", 0.98, 0.1431, 0.9337], ["Si", 0.2391, 0.2692, 0.722], ["In", 0.9898, 0.1632, 0.7746], ["O", 0.5588, 0.7911, 0.768], ["Si", 0.1638, 0.7079, 0.7243], ["O", 0.6733, 0.5275, 0.8648], ["In", 0.7242, 0.8865, 0.7309], ["O", 0.1295, 0.3166, 0.7387], ["O", 0.0491, 0.6906, 0.8002], ["O", 0.0742, 0.9519, 0.8374], ["O", 0.0915, 0.0489, 0.9082], ["O", 0.2108, 0.5912, 0.9187], ["O", 0.1734, 0.1582, 0.6941], ["Si", 0.5021, 0.0305, 0.679], ["O", 0.569, 0.6592, 0.918], ["O", 0.1832, 0.8302, 0.6439], ["O", 0.1815, 0.8663, 0.7324], ["O", 0.6775, 0.8506, 0.6442], ["In", 0.3101, 0.151, 0.9193], ["O", 0.6571, 0.1716, 0.9111], ["O", 0.6589, 0.0549, 0.6902], ["O", 0.5731, 0.7149, 0.7067], ["O", 0.521, 0.5181, 0.6455], ["O", 0.5419, 0.8874, 0.9166], ["In", 0.6872, 0.1258, 0.776], ["In", 0.9396, 0.9407, 0.87], ["O", 0.3718, 0.0023, 0.912], ["In", 0.1554, 0.679, 0.8794], ["O", 0.1667, 0.8095, 0.9663], ["O", 0.8543, 0.3309, 0.6947], ["In", 0.4549, 0.4292, 0.8642], ["In", 0.9305, 0.4769, 0.8142], ["O", 0.3729, 0.8694, 0.6872], ["O", 0.8428, 0.672, 0.6446], ["O", 0.143, 0.3009, 0.6459], ["Si", 0.0728, 0.1529, 0.6664], ["Si", 0.166, 0.4152, 0.8442], ["O", 0.7342, 0.4768, 0.8067], ["In", 0.4876, 0.3363, 0.6715], ["O", 0.4844, 0.5003, 0.9662], ["In", 0.9655, 0.8055, 0.7424], ["O", 0.4915, 0.9773, 0.75], ["In", 0.8474, 0.5009, 0.6693], ["In", 0.6794, 0.6428, 0.8011], ["O", 0.6729, 0.3549, 0.9638], ["In", 0.3389, 0.5098, 0.9341], ["Si", 0.6477, 0.829, 0.9281], ["O", 0.7706, 0.8217, 0.8305], ["O", 0.3343, 0.1707, 0.9639], ["Si", 0.6067, 0.309, 0.8148], ["O", 0.9403, 0.1431, 0.6865], ["O", 0.0067, 0.5107, 0.6429], ["O", 0.2978, 0.695, 0.738], ["O", 0.7589, 0.7091, 0.7583], ["O", 0.8412, 0.1775, 0.9641], ["O", 0.1324, 0.654, 0.6899], ["O", 0.228, 0.3187, 0.8585], ["In", 0.7066, 0.7168, 0.672], ["O", 0.8889, 0.7502, 0.8918], ["O", 0.3203, 0.6765, 0.6447], ["Si", 0.7307, 0.9498, 0.8307], ["O", 0.3321, 0.7892, 0.7916], ["O", 0.0176, 0.5233, 0.9638], ["O", 0.3078, 0.6702, 0.9661], ["O", 0.2569, 0.5707, 0.8626], ["O", 0.2164, 0.4708, 0.8097], ["O", 0.4721, 0.1465, 0.6976], ["Si", 0.2504, 0.7526, 0.6642], ["Si", 0.1634, 0.668, 0.946], ["O", 0.4596, 0.2967, 0.8284], ["O", 0.8206, 0.1884, 0.6423], ["O", 0.0907, 0.7244, 0.9192], ["O", 0.9433, 0.566, 0.8614], ["O", 0.0035, 0.9989, 0.9647], ["O", 0.566, 0.9078, 0.8343], ["O", 0.9075, 0.3294, 0.7782], ["O", 0.504, 0.0318, 0.6434], ["O", 0.9929, 0.3555, 0.8436], ["O", 0.0078, 0.5933, 0.7388], ["In", 0.3986, 0.705, 0.8288], ["O", 0.8186, 0.1024, 0.7437], ["Si", 0.4223, 0.8078, 0.7605], ["Si", 0.8159, 0.178, 0.6775], ["In", 0.8055, 0.2246, 0.8714], ["O", 0.2733, 0.1903, 0.7493], ["O", 0.6864, 0.5098, 0.6953], ["O", 0.012, 0.0142, 0.6445], ["Si", 0.5216, 0.0247, 0.9253], ["In", 0.6358, 0.5083, 0.9361], ["O", 0.1509, 0.1837, 0.8041], ["In", 0.374, 0.0777, 0.7415], ["O", 0.8767, 0.8546, 0.7066], ["O", 0.9983, 0.9582, 0.7769], ["O", 0.6995, 0.2592, 0.836]]}, "structure_after_r2scan": {"lattice_angstrom": [[9.228, 5.328, 0.0], [-9.228, 5.328, 0.0], [0.0, 0.0, 45.091]], "sites_fractional": [["Si", 0.0006, 0.5, 0.6068], ["Si", 0.1689, 0.8321, 0.6073], ["Si", 0.0017, 0.0007, 0.6071], ["Si", 0.1625, 0.3265, 0.6087], ["Si", 0.3311, 0.6661, 0.6076], ["Si", 0.3334, 0.1683, 0.6079], ["Si", 0.5024, 0.5014, 0.6086], ["Si", 0.6685, 0.8359, 0.6085], ["Si", 0.5005, 0.0037, 0.6067], ["Si", 0.6653, 0.3334, 0.6073], ["Si", 0.8349, 0.666, 0.6076], ["Si", 0.831, 0.1686, 0.6057], ["C", 0.1669, 0.6663, 0.5928], ["C", 0.3328, 0.0007, 0.5938], ["C", 0.1668, 0.1659, 0.5932], ["C", 0.3316, 0.4977, 0.5958], ["C", 0.4997, 0.8342, 0.5946], ["C", 0.5, 0.3346, 0.5937], ["C", 0.6681, 0.6683, 0.5942], ["C", 0.8346, 0.0019, 0.5939], ["C", 0.6653, 0.1678, 0.5927], ["C", 0.8331, 0.4994, 0.5935], ["C", 0.0016, 0.8334, 0.5945], ["C", 0.001, 0.3331, 0.5936], ["Si", 0.1667, 0.6666, 0.5516], ["Si", 0.333, 0.0001, 0.552], ["Si", 0.1667, 0.1667, 0.5519], ["Si", 0.3326, 0.499, 0.5527], ["Si", 0.4999, 0.8334, 0.5523], ["Si", 0.5, 0.3337, 0.5521], ["Si", 0.6668, 0.6667, 0.5523], ["Si", 0.8336, 0.0002, 0.552], ["Si", 0.6661, 0.1669, 0.5514], ["Si", 0.8329, 0.4997, 0.5519], ["Si", 0.0004, 0.8333, 0.5521], ["Si", 0.0007, 0.3333, 0.5519], ["C", 0.1667, 0.5, 0.5381], ["C", 0.3333, 0.8333, 0.5381], ["C", 0.1667, 1.0, 0.5381], ["C", 0.3333, 0.3333, 0.5381], ["C", 0.5, 0.6667, 0.5381], ["C", 0.5, 0.1667, 0.5381], ["C", 0.6667, 0.5, 0.5381], ["C", 0.8333, 0.8333, 0.5381], ["C", 0.6667, 1.0, 0.5381], ["C", 0.8333, 0.3333, 0.5381], ["C", 0.0, 0.6667, 0.5381], ["C", 0.0, 0.1667, 0.5381], ["Si", 0.1667, 0.5, 0.4961], ["Si", 0.3333, 0.8333, 0.4961], ["Si", 0.1667, 1.0, 0.4961], ["Si", 0.3333, 0.3333, 0.4961], ["Si", 0.5, 0.6667, 0.4961], ["Si", 0.5, 0.1667, 0.4961], ["Si", 0.6667, 0.5, 0.4961], ["Si", 0.8333, 0.8333, 0.4961], ["Si", 0.6667, 1.0, 0.4961], ["Si", 0.8333, 0.3333, 0.4961], ["Si", 0.0, 0.6667, 0.4961], ["Si", 0.0, 0.1667, 0.4961], ["C", 0.1667, 0.6667, 0.4821], ["C", 0.3333, 0.0, 0.4821], ["C", 0.1667, 0.1667, 0.4821], ["C", 0.3333, 0.5, 0.4821], ["C", 0.5, 0.8333, 0.4821], ["C", 0.5, 0.3333, 0.4821], ["C", 0.6667, 0.6667, 0.4821], ["C", 0.8333, 0.0, 0.4821], ["C", 0.6667, 0.1667, 0.4821], ["C", 0.8333, 0.5, 0.4821], ["C", 0.0, 0.8333, 0.4821], ["C", 0.0, 0.3333, 0.4821], ["Si", 0.1667, 0.6667, 0.4402], ["Si", 0.3333, 0.0, 0.4402], ["Si", 0.1667, 0.1667, 0.4402], ["Si", 0.3333, 0.5, 0.4402], ["Si", 0.5, 0.8333, 0.4402], ["Si", 0.5, 0.3333, 0.4402], ["Si", 0.6667, 0.6667, 0.4402], ["Si", 0.8333, 0.0, 0.4402], ["Si", 0.6667, 0.1667, 0.4402], ["Si", 0.8333, 0.5, 0.4402], ["Si", 0.0, 0.8333, 0.4402], ["Si", 0.0, 0.3333, 0.4402], ["C", 1.0, 0.5, 0.4264], ["C", 0.1667, 0.8333, 0.4264], ["C", 0.0, 0.0, 0.4264], ["C", 0.1667, 0.3333, 0.4264], ["C", 0.3333, 0.6667, 0.4264], ["C", 0.3333, 0.1667, 0.4264], ["C", 0.5, 0.5, 0.4264], ["C", 0.6667, 0.8333, 0.4264], ["C", 0.5, 1.0, 0.4264], ["C", 0.6667, 0.3333, 0.4264], ["C", 0.8333, 0.6667, 0.4264], ["C", 0.8333, 0.1667, 0.4264], ["Si", 1.0, 0.5, 0.3844], ["Si", 0.1667, 0.8333, 0.3844], ["Si", 0.0, 0.0, 0.3844], ["Si", 0.1667, 0.3333, 0.3844], ["Si", 0.3333, 0.6667, 0.3844], ["Si", 0.3333, 0.1667, 0.3844], ["Si", 0.5, 0.5, 0.3844], ["Si", 0.6667, 0.8333, 0.3844], ["Si", 0.5, 1.0, 0.3844], ["Si", 0.6667, 0.3333, 0.3844], ["Si", 0.8333, 0.6667, 0.3844], ["Si", 0.8333, 0.1667, 0.3844], ["C", 0.1667, 0.6667, 0.3704], ["C", 0.3333, 0.0, 0.3704], ["C", 0.1667, 0.1667, 0.3704], ["C", 0.3333, 0.5, 0.3704], ["C", 0.5, 0.8333, 0.3704], ["C", 0.5, 0.3333, 0.3704], ["C", 0.6667, 0.6667, 0.3704], ["C", 0.8333, 0.0, 0.3704], ["C", 0.6667, 0.1667, 0.3704], ["C", 0.8333, 0.5, 0.3704], ["C", 0.0, 0.8333, 0.3704], ["C", 0.0, 0.3333, 0.3704], ["H", 0.1667, 0.6667, 0.3467], ["H", 0.3333, 0.0, 0.3467], ["H", 0.1667, 0.1667, 0.3467], ["H", 0.3333, 0.5, 0.3467], ["H", 0.5, 0.8333, 0.3467], ["H", 0.5, 0.3333, 0.3467], ["H", 0.6667, 0.6667, 0.3467], ["H", 0.8333, 0.0, 0.3467], ["H", 0.6667, 0.1667, 0.3467], ["H", 0.8333, 0.5, 0.3467], ["H", 0.0, 0.8333, 0.3467], ["H", 0.0, 0.3333, 0.3467], ["Si", 0.002, 0.5018, 0.0013], ["Si", 0.1674, 0.8301, 0.0019], ["Si", 0.001, 0.9979, 0.001], ["Si", 0.1661, 0.3308, 0.9984], ["Si", 0.331, 0.6685, 0.002], ["Si", 0.3322, 0.1653, 0.9992], ["Si", 0.4965, 0.4982, 0.002], ["Si", 0.6646, 0.8316, 0.9999], ["Si", 0.5018, 0.0024, 0.9982], ["Si", 0.6658, 0.3342, 0.0001], ["Si", 0.8318, 0.6665, 0.9997], ["Si", 0.8338, 0.1657, 0.0005], ["C", 0.1656, 0.6652, 0.016], ["C", 0.3345, 0.9994, 0.0133], ["C", 0.1664, 0.1666, 0.0138], ["C", 0.33, 0.4994, 0.0139], ["C", 0.5001, 0.8352, 0.0134], ["C", 0.4991, 0.3321, 0.0142], ["C", 0.6659, 0.6661, 0.014], ["C", 0.8326, 0.9982, 0.0137], ["C", 0.6669, 0.1672, 0.0133], ["C", 0.8339, 0.5007, 0.0136], ["C", 0.9997, 0.8312, 0.0141], ["C", 0.0009, 0.3335, 0.0134], ["Si", 0.1662, 0.6661, 0.0569], ["Si", 0.334, 0.0001, 0.0555], ["Si", 0.1667, 0.167, 0.0556], ["Si", 0.332, 0.4993, 0.0559], ["Si", 0.5001, 0.8341, 0.0556], ["Si", 0.4998, 0.3326, 0.0559], ["Si", 0.6669, 0.6667, 0.0559], ["Si", 0.833, 0.9996, 0.0557], ["Si", 0.6663, 0.1666, 0.0555], ["Si", 0.8334, 0.5002, 0.0558], ["Si", 0.9997, 0.8327, 0.056], ["Si", 0.0005, 0.3334, 0.0556], ["C", 0.1667, 0.5, 0.0697], ["C", 0.3333, 0.8333, 0.0697], ["C", 0.1667, 1.0, 0.0697], ["C", 0.3333, 0.3333, 0.0697], ["C", 0.5, 0.6667, 0.0697], ["C", 0.5, 0.1667, 0.0697], ["C", 0.6667, 0.5, 0.0697], ["C", 0.8333, 0.8333, 0.0697], ["C", 0.6667, 1.0, 0.0697], ["C", 0.8333, 0.3333, 0.0697], ["C", 0.0, 0.6667, 0.0697], ["C", 0.0, 0.1667, 0.0697], ["Si", 0.1667, 0.5, 0.1117], ["Si", 0.3333, 0.8333, 0.1117], ["Si", 0.1667, 1.0, 0.1117], ["Si", 0.3333, 0.3333, 0.1117], ["Si", 0.5, 0.6667, 0.1117], ["Si", 0.5, 0.1667, 0.1117], ["Si", 0.6667, 0.5, 0.1117], ["Si", 0.8333, 0.8333, 0.1117], ["Si", 0.6667, 1.0, 0.1117], ["Si", 0.8333, 0.3333, 0.1117], ["Si", 0.0, 0.6667, 0.1117], ["Si", 0.0, 0.1667, 0.1117], ["C", 0.1667, 0.6667, 0.1257], ["C", 0.3333, 0.0, 0.1257], ["C", 0.1667, 0.1667, 0.1257], ["C", 0.3333, 0.5, 0.1257], ["C", 0.5, 0.8333, 0.1257], ["C", 0.5, 0.3333, 0.1257], ["C", 0.6667, 0.6667, 0.1257], ["C", 0.8333, 0.0, 0.1257], ["C", 0.6667, 0.1667, 0.1257], ["C", 0.8333, 0.5, 0.1257], ["C", 0.0, 0.8333, 0.1257], ["C", 0.0, 0.3333, 0.1257], ["Si", 0.1667, 0.6667, 0.1675], ["Si", 0.3333, 0.0, 0.1675], ["Si", 0.1667, 0.1667, 0.1675], ["Si", 0.3333, 0.5, 0.1675], ["Si", 0.5, 0.8333, 0.1675], ["Si", 0.5, 0.3333, 0.1675], ["Si", 0.6667, 0.6667, 0.1675], ["Si", 0.8333, 0.0, 0.1675], ["Si", 0.6667, 0.1667, 0.1675], ["Si", 0.8333, 0.5, 0.1675], ["Si", 0.0, 0.8333, 0.1675], ["Si", 0.0, 0.3333, 0.1675], ["C", 1.0, 0.5, 0.1814], ["C", 0.1667, 0.8333, 0.1814], ["C", 0.0, 0.0, 0.1814], ["C", 0.1667, 0.3333, 0.1814], ["C", 0.3333, 0.6667, 0.1814], ["C", 0.3333, 0.1667, 0.1814], ["C", 0.5, 0.5, 0.1814], ["C", 0.6667, 0.8333, 0.1814], ["C", 0.5, 1.0, 0.1814], ["C", 0.6667, 0.3333, 0.1814], ["C", 0.8333, 0.6667, 0.1814], ["C", 0.8333, 0.1667, 0.1814], ["Si", 1.0, 0.5, 0.2234], ["Si", 0.1667, 0.8333, 0.2234], ["Si", 0.0, 0.0, 0.2234], ["Si", 0.1667, 0.3333, 0.2234], ["Si", 0.3333, 0.6667, 0.2234], ["Si", 0.3333, 0.1667, 0.2234], ["Si", 0.5, 0.5, 0.2234], ["Si", 0.6667, 0.8333, 0.2234], ["Si", 0.5, 1.0, 0.2234], ["Si", 0.6667, 0.3333, 0.2234], ["Si", 0.8333, 0.6667, 0.2234], ["Si", 0.8333, 0.1667, 0.2234], ["C", 0.1667, 0.6667, 0.2373], ["C", 0.3333, 0.0, 0.2373], ["C", 0.1667, 0.1667, 0.2373], ["C", 0.3333, 0.5, 0.2373], ["C", 0.5, 0.8333, 0.2373], ["C", 0.5, 0.3333, 0.2373], ["C", 0.6667, 0.6667, 0.2373], ["C", 0.8333, 0.0, 0.2373], ["C", 0.6667, 0.1667, 0.2373], ["C", 0.8333, 0.5, 0.2373], ["C", 0.0, 0.8333, 0.2373], ["C", 0.0, 0.3333, 0.2373], ["H", 0.1667, 0.6667, 0.2611], ["H", 0.3333, 0.0, 0.2611], ["H", 0.1667, 0.1667, 0.2611], ["H", 0.3333, 0.5, 0.2611], ["H", 0.5, 0.8333, 0.2611], ["H", 0.5, 0.3333, 0.2611], ["H", 0.6667, 0.6667, 0.2611], ["H", 0.8333, 0.0, 0.2611], ["H", 0.6667, 0.1667, 0.2611], ["H", 0.8333, 0.5, 0.2611], ["H", 0.0, 0.8333, 0.2611], ["H", 0.0, 0.3333, 0.2611], ["O", 0.1658, 0.3265, 0.9613], ["In", 0.8331, 0.3297, 0.9372], ["O", 0.4906, 0.5441, 0.8282], ["O", 0.5523, 0.1798, 0.7859], ["O", 0.3308, 0.1744, 0.6437], ["O", 0.7981, 0.0234, 0.8009], ["O", 0.2367, 0.9422, 0.7953], ["O", 0.6571, 0.8272, 0.964], ["O", 0.953, 0.273, 0.9077], ["O", 0.2618, 0.7804, 0.8419], ["O", 0.7933, 0.4753, 0.9123], ["O", 0.8246, 0.0186, 0.8584], ["Si", 0.827, 0.5668, 0.881], ["In", 0.9935, 0.826, 0.9352], ["Si", 0.2109, 0.7864, 0.8083], ["O", 0.5046, 0.4558, 0.7724], ["O", 0.423, 0.362, 0.9112], ["O", 0.8149, 0.9193, 0.9164], ["In", 0.9544, 0.341, 0.7341], ["In", 0.3452, 0.3465, 0.8005], ["O", 0.3903, 0.3771, 0.7095], ["In", 0.579, 0.5438, 0.7316], ["O", 0.6634, 0.3347, 0.6439], ["Si", 0.1123, 0.9848, 0.8048], ["O", 0.5129, 0.0131, 0.9619], ["O", 0.8262, 0.6676, 0.9628], ["In", 0.9825, 0.1314, 0.9349], ["Si", 0.2387, 0.2473, 0.7221], ["In", 0.9879, 0.1366, 0.7747], ["O", 0.5647, 0.77, 0.7634], ["Si", 0.1539, 0.6763, 0.7248], ["O", 0.6773, 0.5083, 0.8646], ["In", 0.7087, 0.8921, 0.7221], ["O", 0.1253, 0.2881, 0.7393], ["O", 0.0526, 0.6594, 0.8003], ["O", 0.0738, 0.9272, 0.8379], ["O", 0.0947, 0.034, 0.9087], ["O", 0.2059, 0.5716, 0.9193], ["O", 0.1723, 0.145, 0.693], ["Si", 0.5008, 0.0156, 0.6779], ["O", 0.5726, 0.6494, 0.9176], ["O", 0.1811, 0.8224, 0.6438], ["O", 0.1677, 0.8337, 0.733], ["O", 0.6761, 0.8433, 0.6441], ["In", 0.313, 0.1386, 0.92], ["O", 0.661, 0.1574, 0.9112], ["O", 0.659, 0.0346, 0.6889], ["O", 0.564, 0.6953, 0.7046], ["O", 0.5141, 0.5066, 0.645], ["O", 0.5413, 0.8746, 0.9164], ["In", 0.6825, 0.098, 0.7779], ["In", 0.9471, 0.9265, 0.8715], ["O", 0.3773, 0.9944, 0.9106], ["In", 0.1579, 0.6567, 0.8795], ["O", 0.1602, 0.8016, 0.9659], ["O", 0.8456, 0.3141, 0.6941], ["In", 0.458, 0.4077, 0.8651], ["In", 0.932, 0.4488, 0.8145], ["O", 0.3704, 0.8574, 0.6867], ["O", 0.8403, 0.6628, 0.6442], ["O", 0.1426, 0.2946, 0.6454], ["Si", 0.0753, 0.1461, 0.6653], ["Si", 0.1653, 0.3889, 0.8456], ["O", 0.7319, 0.4407, 0.8082], ["In", 0.4861, 0.3252, 0.671], ["O", 0.4857, 0.4945, 0.966], ["In", 0.9562, 0.7945, 0.7408], ["O", 0.4901, 0.9535, 0.7491], ["In", 0.8455, 0.4905, 0.6688], ["In", 0.6827, 0.609, 0.8012], ["O", 0.6726, 0.3453, 0.9636], ["In", 0.3409, 0.4998, 0.9347], ["Si", 0.65, 0.819, 0.928], ["O", 0.7727, 0.7908, 0.8294], ["O", 0.333, 0.1651, 0.964], ["Si", 0.6032, 0.2747, 0.8168], ["O", 0.9411, 0.1353, 0.6857], ["O", 0.0056, 0.5045, 0.6425], ["O", 0.2967, 0.6736, 0.7365], ["O", 0.7656, 0.6509, 0.7587], ["O", 0.8413, 0.1688, 0.9641], ["O", 0.1277, 0.6415, 0.6895], ["O", 0.2285, 0.2908, 0.8585], ["In", 0.6911, 0.6929, 0.6694], ["O", 0.89, 0.7336, 0.8925], ["O", 0.3179, 0.6692, 0.6441], ["Si", 0.7327, 0.9177, 0.8296], ["O", 0.336, 0.7613, 0.7906], ["O", 0.0173, 0.5166, 0.9637], ["O", 0.3095, 0.6692, 0.9656], ["O", 0.2586, 0.544, 0.8639], ["O", 0.2161, 0.4454, 0.8111], ["O", 0.4756, 0.1321, 0.697], ["Si", 0.2442, 0.7406, 0.6639], ["Si", 0.1638, 0.6582, 0.9461], ["O", 0.459, 0.2691, 0.8302], ["O", 0.8183, 0.1803, 0.6415], ["O", 0.1022, 0.7194, 0.9183], ["O", 0.9458, 0.5479, 0.8618], ["O", 0.0029, 0.9892, 0.9648], ["O", 0.5677, 0.876, 0.8328], ["O", 0.9056, 0.2997, 0.7798], ["O", 0.5051, 0.0242, 0.6428], ["O", 0.9923, 0.3304, 0.8448], ["O", 0.0049, 0.5527, 0.7388], ["In", 0.397, 0.6745, 0.8288], ["O", 0.8155, 0.092, 0.7428], ["Si", 0.4234, 0.7826, 0.7589], ["Si", 0.8157, 0.1679, 0.6762], ["In", 0.8039, 0.1946, 0.8725], ["O", 0.2675, 0.1571, 0.7477], ["O", 0.6819, 0.4982, 0.6943], ["O", 0.0108, 0.0074, 0.6438], ["Si", 0.5226, 0.0124, 0.9255], ["In", 0.6393, 0.4996, 0.9368], ["O", 0.1534, 0.1559, 0.8033], ["In", 0.3654, 0.0441, 0.7386], ["O", 0.8641, 0.8434, 0.7064], ["O", 0.9932, 0.9312, 0.7776], ["O", 0.6924, 0.2189, 0.8371]]}, "definitions": "The barrier for holes is the channel's valence edge less the insulator's, and that for electrons is the insulator's conduction edge less the channel's. By our own rule, the glass's valence edge passes over one filled level for every 20 anions, which in oxides usually puts it 0.2 to 0.7 eV under the highest, and with nitrogen can put it further. Its conduction edge passes over up to as many empty levels that are spread over fewer than ten atoms.", "run_times": ["r²SCAN and HSE06 on the channel's crystal (8 atoms): 8 s on 16 vCPUs (Intel Xeon).", "melt, quench and vibrations of the glass with PET-MAD, 6 runs (116 atoms): 1,939 to 2,180 s each on 4 vCPUs (AMD EPYC).", "r²SCAN relaxation of the glass in the DFT code, 6 runs (116 atoms): 152 to 757 s each on 16 vCPUs (AMD EPYC, Intel Xeon).", "levels of the glass in the DFT code, once with HSE06 and twice with dielectric-dependent PBE0, 6 runs (116 atoms): 244 to 493 s each on 16 vCPUs (AMD EPYC, Intel Xeon).", "melt and quench of the insulator on the channel with PET-MAD, 10 runs (288 atoms): 584 to 1,911 s each on 16 vCPUs (AMD EPYC, Intel Xeon).", "r²SCAN relaxation of the stack in the DFT code, 10 runs (384 atoms): 197 to 562 s each on 16 vCPUs (AMD EPYC, Intel Xeon)."]}